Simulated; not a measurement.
{"formula": "InGaIrO6", "space_group": "P-31c", "property": "magnetic ordering temperature, exchange couplings and magnons", "method": {"name": "r²SCAN linear response, with a classical Monte Carlo", "program": "The DFT code and UppASD 6.0.2", "known_error": "On insulators it came within a fifth of the measured ordering temperature for 10 of 16 in our first test, but within a quarter for only 3 of 11 in a second, where it gave 0.5 to 5 times the measured one."}, "notes": ["These values belong to the calculated collinear order, which may well not be the real one, and another order would have others.", "The spins are turned slightly, with all the electrons free to relax, and the energy is mapped on E = −Σ J e·e over pairs of unit vectors, so a positive J favours parallel spins.", "The response is on a k-mesh of 64 points, with 372 empty bands and a smearing of 0.05 eV.", "The model leaves out anisotropy, which can hold a collinear order against a small gain.", "The Curie–Weiss temperature is much rougher than an ordering temperature, and can have the wrong sign where couplings compete.", "A coupling's neighbours are the number of such pairs that an atom of its first site has, on average.", "With the same couplings, quantum spins S would have mean-field and Curie–Weiss temperatures (S + 1)/S times as large as these classical ones.", "The values leave out spin–orbit coupling.", "The remaining notes are on the crystal's structure and ground state.", "The magnetic orders were compared without spin–orbit coupling, which is strong on Ir, and can change which is lowest.", "r²SCAN can choose the wrong magnetic order, or give one to a crystal that really has none."], "caution": "Some of these results are doubtful; see the notes after them.", "structure": {"cell": {"a": 5.084, "c": 9.082}, "sites": [["In", "2b", 0, 0, 0], ["Ga", "2c", "1/3", "2/3", 0.25], ["Ir", "2d", "2/3", "1/3", 0.25], ["O", "12i", 0.0061, 0.359, 0.6349]], "relaxed_in": "r²SCAN", "starting_structure": "a calculated one from the Alexandria database"}, "values": {"neel_temperature_K": null, "mean_field_temperature_K": null, "curie_weiss_temperature_K": -461, "model_keeps_the_order": false, "magnon_bandwidth_meV": null, "mean_spins_with_what_they_induce_μB": {"Ir": 2.64}, "chief_couplings": [{"pair": "Ir–Ir", "distance_Å": 5.08, "neighbours": 6, "spins": "67% opposed", "J_meV": -17.1}, {"pair": "Ir–Ir", "distance_Å": 5.41, "neighbours": 2, "spins": "opposed", "J_meV": -3.3}, {"pair": "Ir–Ir", "distance_Å": 5.41, "neighbours": 4, "spins": "half opposed", "J_meV": -2.2}, {"pair": "Ir–Ir", "distance_Å": 7.42, "neighbours": 2, "spins": "parallel", "J_meV": -0.6}, {"pair": "Ir–Ir", "distance_Å": 7.42, "neighbours": 4, "spins": "parallel", "J_meV": -0.1}]}, "ground_state": {"method": "r²SCAN", "program": "dft", "energy_above_hull_meV_per_atom": 49, "magnetic_order": "antiferromagnetic", "kind_of_order_is_decided_in_this_method": false}, "notes_on_the_results": {"notes": ["In this calculation it is an insulator. The moment on O (0.17 μB) counts as induced, and not as a spin.", "All of one atom's couplings add up to: Ir +37.9 meV. In such a sum each counts as positive where it favours this order. The model fades them out between 7 and 14 Å, and each sum is of the faded ones, though the chief couplings are given whole. In the model, parallel spins lie 79 meV per spin above this order, with the structure held.", "Cooled in UppASD, the model ends in a spiral or canted state, 6.1 meV per spin below this order. That gain is 24.2% of the cooled state's energy. In that state the Ir–Ir pairs at 5.08 Å that are parallel in this order have a mean cosine of −0.65, and the Ir–Ir pairs at 5.08 Å that are opposed in this order have a mean cosine of −0.42.", "In a classical Monte Carlo (UppASD) the cooled state orders at 58 K, against 193 K in mean field. Since that state isn't the collinear order that was calculated, neither of its temperatures is given as a value. Couplings from small turns may not hold so far from the calculated order, so they suggest only that turning some spins would lower it. In one direction its order has next to no stiffness, since its layers or chains are hardly coupled or since couplings cancel, and a lone layer or chain of such spins never quite orders. So the Monte Carlo's figure is only an estimate: the temperature at which the order spreads across the finite sample that was simulated, or across one of its layers. Whether and where the real crystal orders would depend on its anisotropy and on quantum fluctuations, which are left out.", "The remaining notes are on the crystal's structure and ground state.", "The magnetic order is undecided, since the states that were compared may fill their orbitals differently.", "Without a U, the gap in r²SCAN of a compound with moments on an open d shell can be several times too narrow."]}, "run_times": {"this_property": ["r²SCAN single point (36 atoms, 45 k-points, spin-polarised, light settings): 12 s on 16 vCPUs (AMD EPYC).", "r²SCAN single point with exchange couplings (36 atoms, 64 k-points, spin-polarised): 18 min on 16 vCPUs (AMD EPYC).", "UppASD, classical Heisenberg Monte Carlo temperature scan with the model's ground state (4 spins and 256 couplings per cell, supercells of some thousands of spins): 26 s on 16 vCPUs (Intel Xeon).", "Together these used 5.0 vCPU-hours."]}}